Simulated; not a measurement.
{"formula": "SrCd2Cl6", "space_group": "P-31m", "property": "relaxed structure and formation energy", "method": {"name": "r²SCAN+rVV10", "program": "dft"}, "notes": ["A learned potential took the relaxation's first steps, and DFT finished it. No distortion of lower symmetry was looked for, except any that an order of spins or orbitals brings, so the crystal may be unstable against one.", "The hull is built from a list of measured and predicted phases of these elements, in the same method. Most of those were relaxed by a learned potential and then loosely by DFT, which in a few left the potential's cell as it was.", "The formation energy is relative to fcc Sr (ferromagnetic in r²SCAN+rVV10, unlike the real metal; the moments lower that metal by about 8 meV per Sr atom), hcp Cd and Cl₂ molecules.", "Our list of phases has no other structure of this formula, so none was compared.", "The gap of a halide in r²SCAN+rVV10 is typically 25 to 35% too narrow, by our tests."], "values": {"formation_energy_eV_per_atom": -1.904, "energy_above_hull_meV_per_atom": 26, "cohesive_energy_eV_per_atom": 3.29, "band_gap_eV": 4.54, "gap_is_direct": false, "least_direct_gap_eV": 4.71, "density_g_per_cm3": 3.59, "volume_Å3_per_atom": 27.02, "magnetic_order": "none", "dimensions_of_bonding": 3, "is_polar": false, "nearest_neighbours_Å": {"Cd–Cl": 2.62, "Sr–Cl": 2.9}, "neighbours": {"Sr": "6 Cl at 2.90 Å [SrCl₆ octahedron]", "Cd": "6 Cl at 2.62 Å [CdCl₆ octahedron, angles 85 to 93°]", "Cl": "2 Cd at 2.62 Å (95° apart) and 1 Sr at 2.90 Å"}, "shortest_distances_of_other_pairs_Å": {"Cd–Cd": 3.87}, "lowest_mixture_of_other_formulas": [{"formula": "CdCl2", "space_group": "R-3m", "share_of_atoms": 0.667, "formation_energy_eV_per_atom": -1.429, "structure_is_from": "the Materials Project"}, {"formula": "SrCl2", "space_group": "Pnma", "share_of_atoms": 0.333, "formation_energy_eV_per_atom": -2.932, "structure_is_by_analogy": true}], "energy_above_that_mixture_meV_per_atom": 26}, "structure": {"cell": {"a": 6.706, "c": 6.243}, "sites": [["Sr", "1a", 0, 0, 0], ["Cd", "2d", "1/3", "2/3", 0.5], ["Cl", "6k", 0.3565, 0, 0.2619]], "relaxed_in": "r²SCAN+rVV10", "before_relaxation": {"source": "a calculated one from the Alexandria database", "space_group": "P-31m", "cell": {"a": 6.806, "c": 6.377}, "sites": [["Sr", "1a", 0, 0, 0], ["Cd", "2d", "1/3", "2/3", 0.5], ["Cl", "6k", 0.3549, 0, 0.2645]]}}, "notes_on_the_results": {"notes": ["Through its 6 Cl, Sr shares corners with 12 Cd. Through its 6 Cl, Cd shares edges with 3 Cd, and corners with 6 Sr.", "The SrCl₂ in the mixture lies 9 meV per atom below a measured form, which is in space group Fm-3m (COD 1541509).", "The relaxed crystal is itself among the listed phases, one from Alexandria.", "No moments survive from a start with parallel spins.", "The band gap is indirect, from a point near k = (0.67, −0.33, 0.07) to Γ. The least direct gap lies at Γ. Here k is in the reciprocal axes of the conventional cell."], "on_the_method": {"known_error": "On compounds with a large volume per atom in our tests, it missed measured formation enthalpies by 0.06 eV per atom and volumes by 1.7% on average. Its competing phases and elements may have used any of our builds. Put on one zero, their energies agreed within 0.13 meV per atom in nine of ten, but about one magnetic run in fifty ended in another state."}}, "run_times": {"relaxation_and_ground_state": ["The learned potential PET-MAD, first guess at the structure, which DFT may not use (9 atoms): 10 s on 4 vCPUs (Intel Xeon).", "r²SCAN+rVV10 single point, 2 runs (9 atoms): 6 s (192 k-points) and 13 s (4×4×4 k-mesh, spin-polarised) on 4 vCPUs (AMD EPYC).", "r²SCAN+rVV10 relaxation (9 atoms, 4×4×4 k-mesh, 5 steps): 15 s on 4 vCPUs (AMD EPYC).", "r²SCAN+rVV10 single point with band energies, 3 runs (9 atoms, 4×4×4 k-mesh): from 8 s (bands at 9 k-points) to 20 s (bands at 49 k-points) on 4 vCPUs, summing to 36 s.", "Together these used 5.3 vCPU-minutes."]}}